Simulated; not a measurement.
{"material": "amorphous SiO₂/largely crystalline HfO₂ with an oxide layer of 75% Sr and 25% Ga", "family": "dipole layers between amorphous silica and largely crystalline hafnia", "design": {"dopant": "Sr", "codopant": "Ga", "share": 25}, "added_cations_1e14_per_cm2": {"Ga": 1.81, "Sr": 5.44}, "method": "Learned potentials made this structure. NEP89 quenched the two films, and PET-MAD relaxed them, and then, with every mass set to 25 u, melted the middle of the stack at 5000 K, held it at 3200 K for 4.5 ps, cooled it to 1400 K in 9 ps and then to 100 K, and relaxed it. r²SCAN at 500 eV (PAW, Γ point, dipole correction) then relaxed it for up to 12 steps, towards 0.12 eV/Å. Atoms tagged 0 stayed where the potentials put them, and those tagged 2 moved as one body. The undoped stacks' and crystalline oxides' values were calculated beforehand in the DFT code, with the same PAW files. A threshold shift is the vacuum step of a blank, which is the same stack with a layer of HfO₂, less this stack's.", "check_against_measurements": "This method missed its check: for six elements, differences between mean shifts were 0.32 V off, where 0.25 was allowed and predicting no change gives 0.44. That supports a large change's direction, and not its size. The other quantities are unchecked. No measured shift was compared for Ga. Measured with Sr alone, in other stacks: the most negative of five caps of unknown dose (Kirsch et al., Applied Physics Letters, 2008), whose shifts were 0.25 to 0.6 V in size (Sivasubramani et al., VLSI Symposium 2007).", "limits": "There is no silicon channel, gate metal or fixed charge, and the layer was put at the interface by hand. The potentials have no explicit long-range electrostatics. PET-MAD's energies favour large dipoles more than r²SCAN's do, so it probably exaggerates differences between layers. The slab's free faces can set its gap. The melt's height is fixed by an assumed volume for each oxide, which the added thickness mostly repeats.", "note": "This is one small glass. Its step scatters from glass to glass by 0.6 to 1.2 V, depending on the layer, so only the mean of many is a prediction. A state's shares are as the DFT code divides it among the atoms, and another division would give other shares.", "zero_of_the_shifts": "The blank only adds HfO₂ to HfO₂, which should shift nothing, yet its vacuum step lies 0.26 ± 0.05 V from that of the stack with no layer, for an unknown cause. So the zero of these shifts is unsure by about that much, and those from the blank were mostly more negative than the measured ones.", "threshold_shift_of_all_cells_V": {"mean": -0.777, "standard_error": 0.074, "cells": 128, "mean_from_the_stack_with_no_layer": -0.512}, "r2SCAN": {"vacuum_step_hafnia_less_silica_eV": -0.823, "slab_gap_eV": 3.948, "highest_filled_state_shares": {"O": 0.94, "Si": 0.0, "Hf": 0.05, "Sr": 0.0, "Ga": 0.0}, "lowest_empty_state_shares": {"O": 0.47, "Si": 0.0, "Hf": 0.53, "Sr": 0.0, "Ga": 0.0}, "threshold_shift_V": -0.795, "largest_force_left_eV_per_angstrom": 0.147, "dopants": {"Ga": {"effective_coordination_number": 3.91, "oxygen_bond_angstrom": 1.849, "share_of_its_oxygens_on_Si": 0.62, "share_of_its_oxygens_on_Hf": 0.38}, "Sr": {"effective_coordination_number": 5.48, "oxygen_bond_angstrom": 2.544, "share_of_its_oxygens_on_Si": 0.58, "share_of_its_oxygens_on_Hf": 0.5}}, "Si_O_Si_bridges": 42, "oxygens_on_one_Si": 12, "O_O_bonds": 0}, "structure_from_the_learned_potentials": {"cell_angstrom": [10.5, 10.5, 29.0], "elements": "O O O O Si O Si O O O O O Si O O Si Si Si O Si Si O O O Si O Si O O Si O O O Si O O O O O Si Si O O Si O O O O O Si Si O O O O O O Si Si O Si O O O Si Si O O Si O O Si O O Hf Hf O O O O O O O O O Hf Hf O Hf O Hf Hf Hf Hf O O Hf O Hf O O O O O O O O Hf Hf O Hf Hf Hf O O O Hf O O O O O O Hf O Hf O O O O O O Hf Hf O O O Hf O O O O Hf Hf Sr Ga O O Sr O O Sr O O Sr O Sr O Ga O Sr", "tags": "10110000110111101011100100001110110111110001000101110100000011100101001011211212112221121211122221221211121222221122222121121111121221211112221211111111111111111", "positions_angstrom": [[3.295, 7.272, 10.922], [8.443, 6.073, 7.81], [7.299, 6.352, 12.058], [7.362, 7.525, 14.374], [9.724, 2.888, 8.291], [2.887, 0.908, 7.996], [4.263, 3.494, 6.963], [10.034, 6.24, 5.8], [1.008, 9.48, 9.941], [0.035, 0.69, 11.588], [4.219, 4.968, 6.297], [9.809, 6.611, 10.172], [3.283, 1.881, 9.212], [5.541, 6.219, 10.033], [2.65, 7.881, 13.555], [7.697, 0.242, 5.821], [10.278, 3.426, 13.656], [8.454, 5.959, 6.177], [7.865, 1.01, 11.593], [3.642, 7.092, 12.569], [6.811, 10.273, 11.378], [3.634, 6.554, 8.158], [2.22, 6.694, 5.994], [9.454, 2.954, 12.245], [1.938, 1.7, 6.909], [7.77, 4.581, 5.586], [6.352, 8.117, 6.08], [4.83, 7.526, 5.936], [7.772, 4.848, 9.972], [4.068, 1.016, 11.731], [5.944, 4.138, 11.693], [3.028, 2.708, 6.207], [8.922, 8.884, 9.031], [9.012, 5.625, 9.244], [8.655, 2.882, 7.104], [9.312, 2.005, 9.622], [7.303, 8.969, 12.16], [3.441, 5.49, 12.872], [1.891, 1.774, 10.114], [9.298, 1.683, 11.219], [7.491, 9.409, 8.464], [9.236, 10.458, 5.377], [0.541, 7.594, 7.895], [1.408, 0.321, 10.814], [6.641, 9.567, 5.348], [3.904, 3.24, 8.556], [10.012, 4.357, 8.926], [6.675, 9.923, 9.795], [6.643, 8.289, 7.663], [3.946, 6.251, 9.758], [6.633, 5.398, 10.939], [4.439, 1.356, 10.178], [7.672, 0.173, 7.455], [0.355, 8.379, 14.712], [0.144, 10.117, 7.662], [0.609, 8.67, 5.494], [5.844, 3.1, 6.792], [0.024, 8.908, 8.743], [0.727, 7.261, 6.294], [7.322, 1.73, 5.269], [1.869, 7.955, 15.025], [0.579, 4.786, 13.294], [3.31, 4.834, 10.292], [1.306, 0.767, 5.737], [0.179, 10.134, 6.032], [6.764, 7.636, 12.916], [0.671, 2.4, 7.71], [2.001, 6.464, 15.728], [3.73, 6.478, 6.561], [7.495, 7.1, 5.534], [5.137, 7.616, 12.842], [7.357, 3.101, 6.175], [7.4, 5.595, 19.73], [5.057, 4.133, 14.933], [7.399, 7.093, 23.303], [3.797, 3.726, 19.332], [7.205, 3.267, 16.475], [8.547, 1.844, 23.731], [3.449, 10.379, 18.852], [8.873, 3.595, 21.918], [8.716, 9.962, 17.277], [9.651, 8.817, 20.058], [3.297, 5.34, 23.729], [0.9, 3.591, 21.725], [0.86, 8.843, 23.684], [1.9, 0.624, 19.881], [9.315, 10.484, 19.08], [8.548, 8.842, 23.731], [7.221, 3.669, 19.83], [6.148, 3.596, 21.718], [5.822, 6.99, 19.411], [7.523, 1.195, 16.832], [1.962, 6.073, 17.83], [7.4, 3.593, 23.305], [3.303, 8.847, 23.728], [6.107, 8.845, 23.672], [4.739, 8.846, 22.198], [2.174, 2.445, 19.29], [9.991, 8.844, 22.209], [3.302, 1.844, 23.727], [7.442, 8.0, 18.81], [3.619, 3.593, 21.91], [7.518, 1.067, 19.325], [9.102, 3.94, 14.695], [2.142, 4.946, 19.528], [3.623, 7.094, 21.918], [4.659, 1.865, 20.133], [4.738, 1.845, 22.198], [7.402, 0.092, 23.304], [0.858, 1.845, 23.686], [9.99, 1.844, 22.21], [2.152, 3.592, 23.308], [5.566, 0.171, 19.401], [5.761, 3.478, 18.532], [8.872, 7.097, 21.913], [6.102, 5.344, 23.675], [2.152, 7.093, 23.309], [6.149, 7.092, 21.716], [0.901, 7.096, 21.724], [8.909, 3.527, 18.863], [3.622, 0.096, 21.911], [10.056, 5.406, 20.131], [0.934, 10.21, 18.424], [2.157, 0.093, 23.31], [9.48, 1.875, 16.971], [9.196, 3.883, 16.814], [2.443, 9.159, 16.003], [10.366, 1.635, 20.055], [5.877, 0.093, 17.46], [0.855, 5.348, 23.676], [4.762, 5.32, 20.132], [8.545, 5.346, 23.728], [4.736, 5.343, 22.2], [5.566, 4.56, 16.745], [6.106, 1.846, 23.672], [5.139, 8.82, 20.082], [0.619, 4.27, 17.481], [0.456, 3.694, 19.473], [0.43, 7.232, 18.1], [8.875, 0.093, 21.918], [0.901, 0.092, 21.729], [6.15, 0.093, 21.718], [9.147, 6.868, 18.975], [9.986, 5.347, 22.204], [1.0, 5.3, 11.027], [2.554, 9.103, 17.838], [7.481, 0.776, 14.994], [8.776, 5.888, 17.13], [9.501, 6.482, 14.67], [5.442, 0.27, 12.168], [0.721, 2.334, 14.332], [2.615, 4.116, 14.877], [3.252, 7.5, 18.329], [3.604, 4.37, 17.385], [0.093, 0.203, 15.57], [5.713, 6.42, 17.42], [6.804, 8.477, 16.476], [3.818, 2.43, 12.519], [4.135, 4.118, 11.834], [2.726, 0.056, 11.767], [6.837, 2.788, 13.841]]}, "structure_after_r2SCAN": {"cell_angstrom": [10.5, 10.5, 29.0], "elements": "O O O O Si O Si O O O O O Si O O Si Si Si O Si Si O O O Si O Si O O Si O O O Si O O O O O Si Si O O Si O O O O O Si Si O O O O O O Si Si O Si O O O Si Si O O Si O O Si O O Hf Hf O O O O O O O O O Hf Hf O Hf O Hf Hf Hf Hf O O Hf O Hf O O O O O O O O Hf Hf O Hf Hf Hf O O O Hf O O O O O O Hf O Hf O O O O O O Hf Hf O O O Hf O O O O Hf Hf Sr Ga O O Sr O O Sr O O Sr O Sr O Ga O Sr", "tags": "10110000110111101011100100001110110111110001000101110100000011100101001011211212112221121211122221221211121222221122222121121111121221211112221211111111111111111", "positions_angstrom": [[3.492, 7.309, 10.902], [8.443, 6.073, 7.81], [7.181, 6.232, 11.971], [7.53, 7.408, 14.288], [9.724, 2.888, 8.291], [2.887, 0.908, 7.996], [4.263, 3.494, 6.963], [10.034, 6.24, 5.8], [1.009, 9.426, 9.959], [-0.022, 0.658, 11.546], [4.219, 4.968, 6.297], [9.728, 6.651, 10.16], [3.259, 1.884, 9.21], [5.511, 6.023, 9.894], [2.59, 7.783, 13.334], [7.697, 0.242, 5.821], [10.089, 3.374, 13.506], [8.454, 5.959, 6.177], [7.826, 0.915, 11.523], [3.774, 7.05, 12.54], [6.766, 10.19, 11.347], [3.634, 6.554, 8.158], [2.22, 6.694, 5.994], [9.27, 2.921, 12.118], [1.938, 1.7, 6.909], [7.77, 4.581, 5.586], [6.352, 8.117, 6.08], [4.83, 7.526, 5.936], [7.782, 4.757, 9.929], [4.027, 0.962, 11.706], [5.849, 3.993, 11.546], [3.028, 2.708, 6.207], [8.923, 8.919, 9.041], [9.017, 5.588, 9.247], [8.655, 2.882, 7.104], [9.277, 1.935, 9.547], [7.296, 8.873, 12.084], [3.498, 5.467, 12.82], [1.868, 1.733, 10.102], [9.23, 1.637, 11.133], [7.491, 9.409, 8.464], [9.236, 10.458, 5.377], [0.541, 7.594, 7.895], [1.378, 0.306, 10.806], [6.641, 9.567, 5.348], [3.904, 3.24, 8.556], [10.012, 4.357, 8.926], [6.608, 9.872, 9.764], [6.643, 8.289, 7.663], [3.916, 6.19, 9.726], [6.584, 5.251, 10.841], [4.407, 1.324, 10.164], [7.672, 0.173, 7.455], [0.237, 8.188, 14.283], [0.144, 10.117, 7.662], [0.609, 8.67, 5.494], [5.844, 3.1, 6.792], [0.024, 8.908, 8.743], [0.727, 7.261, 6.294], [7.322, 1.73, 5.269], [1.726, 7.82, 14.756], [0.441, 4.72, 13.25], [3.109, 4.881, 10.295], [1.306, 0.767, 5.737], [0.179, 10.134, 6.032], [6.843, 7.53, 12.876], [0.671, 2.4, 7.71], [1.778, 6.322, 15.47], [3.73, 6.478, 6.561], [7.495, 7.1, 5.534], [5.202, 7.59, 13.023], [7.357, 3.101, 6.175], [7.05, 5.28, 19.555], [4.918, 4.006, 14.708], [7.017, 6.776, 23.016], [3.471, 3.422, 18.997], [6.869, 2.841, 16.185], [8.165, 1.526, 23.443], [3.127, 10.173, 18.575], [8.491, 3.277, 21.63], [8.329, 9.547, 16.923], [9.292, 8.49, 19.72], [2.915, 5.022, 23.441], [0.518, 3.273, 21.438], [0.478, 8.525, 23.396], [1.544, 0.335, 19.631], [9.009, 10.157, 18.675], [8.166, 8.524, 23.444], [6.894, 3.354, 19.606], [5.766, 3.278, 21.431], [5.475, 6.688, 19.208], [7.163, 0.804, 16.517], [1.586, 5.811, 17.542], [7.018, 3.276, 23.017], [2.921, 8.529, 23.44], [5.725, 8.527, 23.385], [4.357, 8.528, 21.91], [1.846, 2.146, 19.018], [9.609, 8.526, 21.921], [2.92, 1.526, 23.439], [7.063, 7.667, 18.528], [3.237, 3.276, 21.622], [7.181, 0.678, 18.965], [8.868, 3.804, 14.53], [1.805, 4.642, 19.189], [3.241, 6.776, 21.63], [4.36, 1.574, 19.845], [4.356, 1.528, 21.91], [7.02, -0.225, 23.017], [0.476, 1.527, 23.398], [9.608, 1.527, 21.922], [1.77, 3.274, 23.02], [5.222, -0.139, 19.108], [5.473, 3.194, 18.265], [8.49, 6.779, 21.625], [5.72, 5.027, 23.388], [1.77, 6.776, 23.021], [5.767, 6.774, 21.429], [0.519, 6.779, 21.436], [8.577, 3.166, 18.653], [3.24, -0.221, 21.623], [9.722, 5.093, 19.844], [0.616, 9.898, 18.165], [1.775, -0.224, 23.022], [9.125, 1.45, 16.803], [8.827, 3.473, 16.606], [2.306, 8.99, 15.722], [10.042, 1.31, 19.763], [5.499, -0.244, 17.131], [0.473, 5.03, 23.389], [4.386, 5.008, 19.847], [8.163, 5.029, 23.44], [4.354, 5.026, 21.912], [5.366, 4.341, 16.531], [5.724, 1.529, 23.384], [4.752, 8.514, 19.789], [0.239, 3.974, 17.175], [0.13, 3.379, 19.191], [-0.149, 6.767, 17.547], [8.493, -0.224, 21.631], [0.519, -0.225, 21.441], [5.768, -0.225, 21.431], [8.731, 6.528, 18.747], [9.604, 5.029, 21.916], [1.011, 6.218, 11.516], [2.218, 8.949, 17.534], [7.401, 0.517, 14.646], [8.117, 5.377, 16.987], [9.504, 6.296, 15.066], [5.398, 0.195, 12.136], [0.471, 2.206, 14.144], [2.458, 3.842, 14.664], [2.635, 7.316, 18.16], [3.334, 4.099, 17.07], [-0.607, -0.015, 14.871], [5.219, 6.198, 17.228], [6.327, 8.111, 16.218], [3.754, 2.382, 12.472], [4.037, 4.07, 11.737], [2.684, 0.008, 11.759], [6.695, 2.652, 13.619]]}, "run_times": ["melt and quench of 2 cells with the learned potential PET-MAD, 64 runs (161 atoms): 2,079 to 7,228 s each on 4 vCPUs (AMD EPYC, Intel Xeon).", "r²SCAN relaxation, 128 runs (161 atoms): 100 to 903 s each on 16 vCPUs (AMD EPYC, Intel Xeon).", "HSE06 single point, 4 runs (161 atoms): 386 to 603 s each on 16 vCPUs (AMD EPYC)."]}